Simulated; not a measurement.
{"formula": "TbMgInCl6", "space_group": "P-31c", "property": "band gap", "method": {"name": "HSE06, without phonons or spin–orbit coupling", "program": "our DFT code"}, "notes": ["Real 4f levels can lie within the gap, and absorb light below it.", "The gap with spin–orbit coupling isn't calculated, since our PAW files with 4f electrons in the core are only scalar-relativistic.", "Spin–orbit coupling, which is left out, may narrow this gap.", "The remaining notes are on the crystal's structure and ground state.", "Tb is calculated as trivalent, with its 4f electrons held in the core, so their moment and levels are left out. Its PAW file is pslibrary's, regenerated with an added f projector that was set by agreement with VASP."], "structure": {"cell": {"a": 6.733, "c": 13.316}, "sites": [["Tb", "2c", "1/3", "2/3", 0.25], ["Mg", "2d", "2/3", "1/3", 0.25], ["In", "2b", 0, 0, 0], ["Cl", "12i", 0.0157, 0.383, 0.6394]], "relaxed_in": "r²SCAN+rVV10", "starting_structure": "a calculated one from the Alexandria database"}, "values": {"band_gap_eV": 4.47, "gap_type": "direct", "valence_top_at": "Γ", "conduction_bottom_at": "Γ", "least_direct_gap_eV": 4.47, "band_gap_with_spin_orbit_eV": null}, "ground_state": {"method": "r²SCAN+rVV10", "program": "our DFT code", "energy_above_hull_meV_per_atom": 42, "band_gap_eV": 3.85, "magnetic_order_without_4f_moments": "none"}, "notes_on_the_results": {"on_the_method": {"known_error": "In our tests on ten ionic halides to which it gave 4 to 6 eV, HSE06 was 1.1 to 2.6 eV narrower than the measured band gap."}}, "run_times": {"this_property": ["Our DFT code, HSE06 single point with band energies (18 atoms, 12 k-points, bands at 5 k-points): 2.2 min on 16 vCPUs (Intel Xeon)."]}}